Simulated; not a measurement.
{"step": "Mo(CH2CHCHCH2)3* → Mo(CH2CHCHCH2)2(CH2CHCHCH)* + H*", "covered_by": "H*, 20 in the cell, or 11.4 a nm²", "face": "Mo(110)", "about": "Part of a network of reactions for the thermal atomic layer deposition of Mo on itself. The slab was cut from the crystal at rev-vdW-DF2's lattice (a = 3.149 Å), and is 6.7 Å thick, with its lowest 50% of atoms held. In rev-vdW-DF2's tests of this slab with Cl, CO and an adatom, a finer k-mesh than the energies' moved an energy of adsorption by up to 0.03 eV (1.5%), a wider cell (where the site was the same) by 0.02 eV (0.8%), and more held layers by 0.02 eV (0.9%), where the percentages are of those energies' mean size. ", "method": "Plane-wave PAW DFT in our DFT code. rev-vdW-DF2 made the structures and vibrations, from starts that learned potentials proposed, and r²SCAN+rVV10, optB88-vdW and RPBE are single points on those structures. optB88-vdW is close kin to rev-vdW-DF2, so their agreement shows little. RPBE has no dispersion, so it binds large fragments too weakly, to the slab and to each other. A star marks what is adsorbed. Energies are electronic, with no zero-point energy unless they say so. PET-MAD ran with D3 dispersion. The slab is Mo100, with its lowest 50 atoms held, in a cell of 1.75 nm² by 25 Å, with a dipole correction. Its k-mesh is 2×2 shifted for structures and 3×3 for energies, which are extrapolated from a Gaussian smearing of 0.2 eV. Each energy had a search for lower electronic states. rev-vdW-DF2's also tested for a magnet, and the other methods have spin only where it found one. In a bond or a structure the slab's atoms are marked (s) and the layer's (l), and z is from the slab's highest atom under the layer alone. Atoms count as bonded within 1.22 times the sum of their covalent radii plus 0.1 Å, and hollows of different stacking aren't told apart. Wavenumbers are with the slab held still, so by the reduced mass the stretch of a bond to one of its atoms is too low, by up to about half where that atom is much the lighter. The layer is held still too, so the stretch of a heavy atom's bond to one of its light atoms can be several times too low. The layer's copies are spectators, and whatever the equation names is added to them. Every structure has that same count, which stay whole on the slab but are arranged anew, and its energy is taken against the layer alone, as its own search arranged it, which needn't be the lowest way. What is added can squeeze the spectators into the rest of a small cell, which can cost more than on a wide face at this coverage. Only a metal atom that is added, bare or in a complex, may bond to spectators, and not if one of its ligands is their like. Any other bond to one counts as another species, and so as another step. Whether such a layer would form, or last at a process's temperature, isn't tested here. Each reactant and product is at its lowest found, in a cell of its own with the whole layer. But Mo(CH2CHCHCH2)3* was sought by landing the free molecule, so a lower form may lie behind a barrier. A path may pass through such a form, and the values still count from the given one.", "the_layer_alone_in_rev-vdW-DF2": {"copies_by_their_bonds": {"H to 3 Mo": 20}}, "search": "The learned potential PET-MAD began 18 scans and 40 guesses with the bonds half made, tried tops in 112 further arrangements of the spectators, and refined the lowest. A further search put DFT's top on the clean face among the spectators. Another search began from a low pose of Mo(CH2CHCHCH2)3* that DFT had relaxed. DFT tried only the lowest few paths, and a lower one may exist. Moves between sites, of the spectators too, are taken to be faster than the step.", "known_errors": ["Against 15 barriers of small molecules on Ru, Rh, Ir and NiAl, derived from measurements (three are those of functionals that match molecular beams, one of them RPBE), the mean absolute error was 0.41 eV (46% of the mean size) in rev-vdW-DF2, 0.50 (55%) in r²SCAN+rVV10, 0.35 (39%) in optB88-vdW and 0.16 (18%) in RPBE. On average rev-vdW-DF2 put the 7 from the gas 0.56 eV (77%) too low, the 5 splittings on the surface 0.29 eV (31%) too low and the 3 recombinations 0.28 eV (22%) too high. In rev-vdW-DF2, 29 differences between them of over 0.2 eV (0.87 on average) were 58% off, and 86% had the right sign. So rev-vdW-DF2 missed our pass mark (0.2 eV and 25%, with differences under 50% off and 85% right in sign). RPBE met it. Trends between faces are barely tested. No measured case had a halogen, a precursor or a large ligand, or was on Mo or a silicide.", "In all 26 whole reactions that were checked against tabulated enthalpies (of metal halides, carbonyls and RuO₄), all four methods put the way from the gaseous precursor to the film too far uphill, by a mean 1.6 to 1.9 eV a molecule (47% to 57% of the mean size). Their spread doesn't show this error, and how it's shared among the steps is unknown.", "That check is of clean faces. Among spectators only two values were checked, water's binding among O on Ru and CO's barrier to burning among O on Rh (with 0.44 of a layer, against the measured 0.5), and the mean absolute error was 0.18 eV (20% of the mean size) in rev-vdW-DF2, 0.33 (37%) in r²SCAN+rVV10, 0.18 (21%) in optB88-vdW and 0.27 (30%) in RPBE. These are too few for a pass.", "A lower arrangement may exist. A fragment that is no step's reactant has seldom had such a start.", "Of 161 random states and tops on covered faces, a search twice as long from another seed found one lower by over 0.1 eV for 29 (18%), by 1.12 eV at most, and only a higher one for 25. It found one for 1 of the 2 that had none.", "In 14 random cases with no spin in the narrower cells, VASP's r²SCAN+rVV10 gave the saddles' heights over their two ends within 0.008 eV of this program's on average (1.0% of their mean size), and 0.04 eV at worst."], "outcome": "The top is a saddle that was converged on DFT's forces, with a negative curvature along its mode. DFT relaxations from its two sides gave the structures before and after it. Those could stop at 0.05 eV/Å, so either may be a shelf and no true minimum.", "entrance": "PET-MAD pressed the molecule through the layer onto the slab and lifted it off in several ways, and DFT relaxed only the highest point of the lowest one or two, with the height of its centre held and springs that keep its bonds from stretching far, which can raise it. A point whose layer then moved by over 0.8 Å is passed over, so the easiest way in may be lower. It lay 2.2 Å from the slab, and at -0.71 eV against the free molecule in rev-vdW-DF2. So no clear barrier over the gas was seen, but the potential may hide one further in.", "rates": {"about": "By transition-state theory, at kT/h over the highest in free energy of the top and the two sides, with no tunnelling, diffusion or count of equivalent paths. Where two fragments meet, a constant is per site, and is to be multiplied by both coverages. The adsorbate's atoms vibrate harmonically on a rigid slab, with imaginary modes and those under 50 cm⁻¹ raised to that, which understates the entropy of what is loosely bound. They leave out the layer's own vibrations and the entropy of its arrangements. The products apart have no energy here, so no rise to them is counted.", "°C": [200, 300, 400], "from_the_gas": {"about": "Of an ideal gas that is trapped at every collision, and then either leaves or takes this step, on 15 sites a nm². It assumes a free way to where the path begins, which may be a ready hole in the layer, so the real chance may be orders of magnitude lower.", "collisions_per_site_and_s_at_10_Pa": [5000.0, 4600.0, 4200.0], "log10_chance_per_collision_if_the_way_in_is_free": {"rev-vdW-DF2": [0.0, 0.0, 0.0], "r²SCAN+rVV10": [0.0, 0.0, 0.0], "optB88-vdW": [0.0, 0.0, 0.0], "RPBE": [-16.3, -14.5, -13.2], "range": [16.3, 14.5, 13.2], "range_without_RPBE": [0.0, 0.0, 0.0]}}}, "in_rev-vdW-DF2": {"apart": {"Mo(CH2CHCHCH2)3*": "Mo to 4 Mo; C to 2 Mo (×2); H to 1 Mo (×3); C to 1 Mo (×5); C to 3 Mo (×3)", "H*": "H to 3 Mo"}, "along_the_path": {"before": {"eV_against_the_top_on_the_structures_mesh": -0.67, "parting_C2–H3_Å": 1.13, "bonded": "Mo to 4 Mo; C to 2 Mo (×2); H to 1 Mo (×4); C to 1 Mo (×5); C to 3 Mo (×3)"}, "top": {"eV_against_the_top_on_the_structures_mesh": 0.0, "parting_C2–H3_Å": 1.77, "bonded": "Mo to 4 Mo; C to 3 Mo (×4); H to 1 Mo (×3); C to 1 Mo (×5); C to 2 Mo"}, "after": {"eV_against_the_top_on_the_structures_mesh": -0.19, "parting_C2–H3_Å": 2.77, "bonded": "Mo to 4 Mo; C to 3 Mo (×4); H to 2 Mo; C to 1 Mo (×5); H to 1 Mo (×2); C to 2 Mo"}}, "at_the_top": {"bonds_to_the_slab_Å": {"Mo1–Mo(s)": [2.49, 2.52, 2.86, 3.03], "C2–Mo(s)": [2.17, 2.27, 2.5], "H3–Mo(s)": [1.75], "C5–Mo(s)": [2.26], "C7–Mo(s)": [2.35, 2.43, 2.69], "H8–Mo(s)": [2.07], "C9–Mo(s)": [2.41], "C12–Mo(s)": [2.32, 2.41, 2.41], "H13–Mo(s)": [2.05], "C15–Mo(s)": [2.47], "C22–Mo(s)": [2.44], "C25–Mo(s)": [2.45, 2.46], "C27–Mo(s)": [2.19], "C29–Mo(s)": [2.3, 2.49, 2.67]}, "own_bonds_Å": {"C2–C5": 1.43, "C5–C7": 1.46, "Mo1–C9": 2.35, "C7–C9": 1.5, "C12–H13": 1.14, "Mo1–C15": 2.39, "C12–C15": 1.5, "Mo1–C17": 2.21, "C15–C17": 1.45, "Mo1–C19": 2.36, "C17–C19": 1.41, "Mo1–C22": 2.28, "C22–C25": 1.49, "C25–C27": 1.44, "C27–C29": 1.45}, "bader_charge_e": -2.5, "bader_charges_e": {"Mo1": 0.72, "C2": -0.48, "C5": -0.12, "C7": -0.29, "C9": -0.35, "C12": -0.45, "C15": -0.21, "C17": -0.16, "C19": -0.21, "C22": -0.34, "C25": -0.25, "C27": -0.15, "C29": -0.36}, "work_function_eV": {"the_layer_alone": 4.84, "with_it": 3.9}, "wavenumbers_cm-1": "682i 94 110 143 154 163 184 186 190 221 229 258 268 270 281 296 311 329 343 345 373 378 398 407 451 461 483 497 548 566 583 605 612 626 644 652 673 773 777 786 813 853 858 866 910 912 972 974 978 1008 1015 1033 1049 1053 1072 1100 1106 1120 1124 1136 1145 1183 1190 1212 1230 1243 1288 1327 1341 1352 1358 1361 1364 1375 1459 1671 2493 2596 2682 2741 2756 2785 2836 2853 2910 2938 2981 2987 3011 3013 3039 3054 3120", "to_the_nearest_spectators_Å": ["H3–H(l) 1.79", "H3–H(l) 1.87", "H13–H(l) 2.03"]}}, "notes": ["In RPBE the reactant lies above the free molecule at this structure, so barriers and rates from that state mean little there."], "doubts": ["Some of these results are doubtful; see the notes after them."], "notes_on_the_results": {"doubts": ["In rev-vdW-DF2 1 of 7 starts of Mo(CH2CHCHCH2)3* on the clean face didn't stay as they were. The lowest of those became Mo(CH2CHCHCH2)2(CH2CHCHCH)* + H*, 3.44 eV above the given state, which may be short-lived."]}, "run_times": ["a search for a fragment's layers with the learned potential PET-MAD (142 atoms): 2,122 s on 16 vCPUs (AMD EPYC).", "anneals by molecular dynamics, and relaxations with a learned potential, and not DFT (120 atoms): 104 s on one shared H100.", "relaxations with a learned potential, and not DFT (120 atoms): 1 s on one shared H100.", "rev-vdW-DF2 relaxation of a slab in our DFT code, 4 runs (120 atoms): 72 to 83 s each on 16 vCPUs (AMD EPYC).", "rev-vdW-DF2 single point on a slab in our DFT code, with a search for lower electronic states, 4 runs (120 to 151 atoms): 46 to 964 s each on 16 vCPUs (AMD EPYC, Intel Xeon).", "a search for a fragment's poses with the learned potential PET-MAD (131 atoms): 1,728 s on 16 vCPUs (Intel Xeon).", "a search for a step's saddles with the learned potential PET-MAD, 4 runs (131 to 151 atoms): 758 to 3,062 s each on 16 vCPUs (AMD EPYC, Intel Xeon).", "a search for a fragment's poses among spectators with the learned potential PET-MAD (151 atoms): 2,102 s on 16 vCPUs (Intel Xeon).", "rev-vdW-DF2 search for a saddle and its ends in our DFT code, with the learned potential PET-MAD choosing the steps, 2 runs (151 atoms): 1,211 to 2,922 s each on 16 vCPUs (AMD EPYC, Intel Xeon).", "r²SCAN+rVV10 single point on a slab in our DFT code, with a search for lower electronic states, 2 runs (120 to 151 atoms): 276 to 995 s each on 16 vCPUs (AMD EPYC, Intel Xeon).", "optB88-vdW single point on a slab in our DFT code, with a search for lower electronic states, 2 runs (120 to 151 atoms): 72 to 290 s each on 16 vCPUs (AMD EPYC, Intel Xeon).", "RPBE single point on a slab in our DFT code, with a search for lower electronic states, 2 runs (120 to 151 atoms): 81 to 331 s each on 16 vCPUs (AMD EPYC, Intel Xeon).", "rev-vdW-DF2 force constants of an adsorbate by finite differences in our DFT code, 6 runs (151 atoms): 1,132 to 1,740 s each on 16 vCPUs (AMD EPYC, Intel Xeon)."]}